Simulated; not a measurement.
{"formula": "Sc8GeP3Te4", "space_group": "R-3m", "property": "orbital make-up of the electronic states", "method": {"name": "r²SCAN, with Löwdin's projections of the states", "program": "our DFT code", "known_error": "In our tests on 61 crystals, our DFT code and VASP agreed within 0.05 eV on a centre and 1 point on a share nine times in ten, but another choice of orbitals often changes a share by 10 to 60% of itself, and typically moves a centre by 0.1 eV, or by 0.3 for an early metal's d and 0.7 for a metal's p."}, "notes": ["Our DFT code projects the states on free atoms' orbitals, made orthogonal by Löwdin's method, and our own script averages over energy, so counts and shares are approximate.", "A shell's centre is the mean energy of the middle 80% of its filled states, over all its element's atoms, and its marks are the means around their 10% and 90% points. Its count includes its share of the bonds, so a formally empty shell has one too.", "Energies are from the Fermi level, and states are counted down to −17 eV. A shell may have gaps between its marks, so its centre is a mean and needn't be a level. Weight in a distant band can pull a mark far out, and the centre too.", "Densities of states are of both spins, and are converged to about 5%, except beside narrow peaks and in dips. Those at the Fermi level are averaged over about 0.1 eV, so beside a steep edge they take in its tail.", "The rest of the states lies in shells that aren't named, such as most elements' outer s, or in no orbital, as between the atoms. Most metals' empty p shells aren't projected on, so their neighbours' counts and shares take in part of that weight.", "The d shell of Sc is wide enough to take in part of the neighbours' states, so its weight in the filled states and at the Fermi level can be too high.", "These states are calculated without spin–orbit coupling, which would split Te 5p."], "values": {"filled_shells": {"Sc 3d": {"electrons_per_atom": 1.8, "centre_eV": -2.84, "lower_mark_eV": null, "upper_mark_eV": -0.4}, "Ge 4s": {"electrons_per_atom": 1.4, "centre_eV": -8.72, "lower_mark_eV": -8.8, "upper_mark_eV": -7.3}, "Ge 4p": {"electrons_per_atom": 3.4, "centre_eV": -2.18, "lower_mark_eV": -4.5, "upper_mark_eV": -1.4}, "P 3p": {"electrons_per_atom": 4.1, "centre_eV": -3.46, "lower_mark_eV": -5.0, "upper_mark_eV": -2.5}, "Te 5s": {"electrons_per_atom": 1.7, "centre_eV": -12.24, "lower_mark_eV": -12.9, "upper_mark_eV": -11.0}, "Te 5p": {"electrons_per_atom": 4.7, "centre_eV": -3.85, "lower_mark_eV": -5.4, "upper_mark_eV": -2.2}}, "states_at_the_fermi_level_per_eV_per_atom": 0.4, "mean_states_per_eV_per_atom_in_ranges_from_the_fermi_level": {"−1.5 to 0 eV": 0.2, "−0.3 to 0 eV": 0.35, "0 to 0.3 eV": 0.43, "0 to 1.5 eV": 0.73}, "shares_at_the_fermi_level_percent": {"Sc 3d": 86, "Te 5p": 4, "P 3p": 2, "Ge 4p": 1, "the rest": 6}, "states_at_the_fermi_level_per_eV_per_atom_of_its_element": {"Sc 3d": 0.69, "Ge 4s": 0.002, "Ge 4p": 0.077, "P 3p": 0.044, "Te 5s": 0.003, "Te 5p": 0.072}}, "structure": {"cell": {"a": 7.864, "c": 19.959}, "sites": [["Sc", "6c", 0, 0, 0.2646], ["Sc", "18h", 0.1653, 0.8347, 0.5965], ["Ge", "3a", 0, 0, 0], ["P", "9e", 0.5, 0, 0], ["Te", "3b", 0, 0, 0.5], ["Te", "9d", 0.5, 0, 0.5]], "relaxed_in": "r²SCAN", "starting_structure": "a calculated one from the Alexandria database"}, "ground_state": {"method": "r²SCAN", "program": "our DFT code", "energy_above_hull_meV_per_atom": 31, "magnetic_order": "none"}, "notes_on_the_results": {"notes": ["Part of Sc 3d lies far down, among the s bands, which pull its lower mark down to −7.4 eV, so that isn't given as a value.", "Within 1.5 eV of the Fermi level the density of states, per eV and atom and averaged over about 0.1 eV, is highest (1.50) at the upper end of that range. Within 1.5 eV of the Fermi level it is lowest (0.078) at −0.85 eV."]}, "run_times": {"this_property": ["Our DFT code, r²SCAN single point with density of states (16 atoms, 6×6×6 k-mesh, 10×10×10 k-mesh for the density of states): 44 s on 16 vCPUs (AMD EPYC)."]}}